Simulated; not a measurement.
{"formula": "MnRh2Zn6", "space_group": "C2/m", "property": "magnetic ground state among collinear orders", "method": {"name": "r²SCAN", "program": "dft", "known_error": "On metals of V to Ni other than oxides and halides in our tests, it told rightly whether a magnet has a net moment or is an antiferromagnet in 82 of 96, made strong magnets' net moments 14% too large on average, and gave moments to 13 of 22 that have no magnetic order. Its competing phases and elements may have used any of our builds. Put on one zero, their energies agreed within 0.13 meV per atom in nine of ten, but about one magnetic run in fifty ended in another state."}, "notes": ["The moments are spins alone, and a site's is that within a sphere whose radius is about 0.4 of its atom's shortest bond.", "Plain r²SCAN's moments in the antiferromagnetic metals that we tested were about right where the measured ones are large, but 1 to 2 μB too high where those are about 2 μB or less. Plain r²SCAN also gives moments, small or large, to many metals that have no magnetic order."], "caution": "Some of these results are doubtful; see the notes after them.", "values": {"magnetic_order": "antiferromagnetic", "kind_of_order_is_decided_in_this_method": true, "net_moment_μB_per_formula_unit": 0.0, "site_moments_μB": {"Mn": [3.88, -3.88], "Rh": [0.2, -0.2]}, "list_of_orders": [{"order": "the ground state's order (spins opposed in none of the Mn–Mn pairs at 3.66 Å, none at 6.11 Å and all at 6.15 Å)", "energy_meV_per_magnetic_atom": -9.5}, {"order": "parallel spins", "energy_meV_per_magnetic_atom": 0}, {"order": "spins opposed in none of the Mn–Mn pairs at 3.66 Å, all at 6.11 Å and none at 6.15 Å", "energy_meV_per_magnetic_atom": 13.6}, {"order": "spins opposed in half of the Mn–Mn pairs at 3.66 Å, none at 6.11 Å and 1/4 at 6.15 Å", "energy_meV_per_magnetic_atom": 15.2}, {"order": "spins opposed in all of the Mn–Mn pairs at 3.66 Å, none at 6.11 Å and half at 6.15 Å", "energy_meV_per_magnetic_atom": 27}]}, "structure": {"cell": {"a": 11.658, "b": 3.673, "c": 6.115, "beta": 109.03}, "sites": [["Mn", "2a", 0, 0, 0], ["Rh", "4i", 0.439, 0, 0.6683], ["Zn", "4i", 0.1044, 0, 0.6607], ["Zn", "4i", 0.2226, 0, 0.335], ["Zn", "4i", 0.3363, 0, 0.0043]], "relaxed_in": "r²SCAN", "starting_structure": "a calculated one from the Alexandria database"}, "ground_state": {"method": "r²SCAN", "program": "dft", "energy_above_hull_meV_per_atom": 52}, "notes_on_the_results": {"notes": ["By their coarse meshes of k-points, the list's energies can be several meV off.", "Spins are parallel out to 3.67 Å, and opposed in 2/3 of the Mn–Mn pairs at 6.11 Å and in none at 7.13 Å. The spins form alternating (100) layers, 5.5 Å apart.", "This is the lowest state found from seven collinear starts. The list's distances and energies, per Mn, are from rougher runs with fewer k-points, on the structure relaxed from parallel spins. With the two compared states relaxed and with the full k-points, this state lies 6.0 meV per Mn below parallel spins. The list leaves out further states, from +16.0 up."]}}